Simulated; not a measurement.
{"formula": "Sr3AlHO4", "space_group": "I4/mcm", "property": "Seebeck coefficient against doping and temperature", "of": {"carriers": "electrons"}, "method": {"name": "Boltzmann equation at a constant relaxation time, on r²SCAN's bands with spin–orbit coupling", "program": "The DFT code and BoltzTraP2 26.3.1", "known_error": "In our only tests with gaps over 1 eV in r²SCAN, on three oxides and TiCoSb, whose gaps reach 2.2 eV, it fell short of all 14 measured coefficients, typically by a third."}, "notes": ["BoltzTraP2 interpolated the bands from 161 k-points that symmetry leaves distinct, and misses further points near the edges by about 2 meV.", "Each mass is that of one parabolic band with as many electrons and the same conductivity or Seebeck coefficient.", "The values without an axis are for grains of all orientations side by side.", "While one sign of carrier conducts, the coefficient depends on how the relaxation time changes with energy, and not on its length. The second set of values has scattering in proportion to the density of states, which in doped crystals missed measurements by more, nearly always falling short, and sometimes had the wrong sign.", "Doping only moves the Fermi level in the static crystal's bands, which is crude at 10²¹ per cm³. Phonon drag and polarons are left out, and whether the crystal can be so doped or so heated isn't calculated.", "The remaining notes are on the crystal's structure and ground state.", "The gap in r²SCAN is typically 20 to 30% too narrow, by our tests."], "caution": "Some of these results are doubtful; see the notes after them.", "structure": {"cell": {"a": 6.735, "c": 11.178}, "sites": [["Sr", "4a", 0, 0, 0.25], ["Sr", "8h", 0.1681, 0.6681, 0], ["Al", "4b", 0, 0.5, 0.25], ["O", "16l", 0.1428, 0.6428, 0.3518], ["H", "4c", 0, 0, 0]], "relaxed_in": "r²SCAN", "starting_structure": "a calculated one from the Open Quantum Materials Database"}, "values": {"net_doping_per_cm3": [1e+18, 1e+19, 1e+20, 1e+21], "seebeck_coefficient_microvolt_per_K": {"300 K": [-617, -421, -239, -105], "600 K": [-734, -536, -341, -160], "900 K": [-781, -583, -385, -192]}, "seebeck_coefficient_with_scattering_by_density_of_states_microvolt_per_K": {"300 K": [-500, -305, -135, -52], "600 K": [-641, -443, -253, -109], "900 K": [-715, -517, -322, -149]}, "seebeck_coefficient_by_axis_microvolt_per_K": {"a": {"300 K": [-573, -376, -194, -70], "600 K": [-699, -501, -308, -148], "900 K": [-773, -575, -379, -201]}, "c": {"300 K": [-653, -456, -269, -116], "600 K": [-751, -553, -356, -164], "900 K": [-784, -586, -387, -189]}}, "conductivity_over_relaxation_time_1e18_per_ohm_m_s": {"300 K": [0.031, 0.31, 3.0, 24], "600 K": [0.025, 0.25, 2.4, 22], "900 K": [0.021, 0.21, 2.1, 20]}, "conductivity_over_relaxation_time_by_axis_1e18_per_ohm_m_s": {"a": {"300 K": [0.021, 0.21, 1.8, 9.2], "600 K": [0.012, 0.12, 1.1, 8.3], "900 K": [0.009, 0.09, 0.88, 7.7]}, "c": {"300 K": [0.051, 0.52, 5.3, 55], "600 K": [0.051, 0.51, 5.1, 49], "900 K": [0.046, 0.46, 4.5, 43]}}, "fermi_level_above_the_conduction_band_bottom_eV": {"300 K": [-0.11, -0.05, 0.02, 0.12], "600 K": [-0.3, -0.18, -0.06, 0.09], "900 K": [-0.51, -0.33, -0.15, 0.05]}, "conductivity_mass_in_electron_masses": {"300 K": [0.91, 0.91, 0.94, 1.2], "600 K": [1.1, 1.1, 1.2, 1.3], "900 K": [1.3, 1.3, 1.3, 1.4]}, "seebeck_mass_in_electron_masses": {"300 K": [2.6, 2.6, 2.9, 3.8], "600 K": [3.2, 3.2, 3.3, 3.4], "900 K": [3.1, 3.1, 3.1, 3.0]}, "highest_power_factor_over_relaxation_time_1e10_W_per_m_K2_s": {"300 K": 27, "600 K": 57, "900 K": 72}, "doping_at_that_power_factor_per_cm3": {"300 K": 9e+20, "600 K": 1e+21, "900 K": 1e+21}, "seebeck_coefficient_at_that_power_factor_microvolt_per_K": {"300 K": -112, "600 K": -163, "900 K": -192}, "gap_of_these_bands_eV": 5.2}, "ground_state": {"method": "r²SCAN", "program": "dft", "energy_above_hull_meV_per_atom": 0, "magnetic_order": "none"}, "notes_on_the_results": {"notes": ["The bands have a gap of 5.20 eV, against a gap of 5.20 eV without spin–orbit coupling.", "Within 0.3 eV of their bottom, the conduction bands have minima at the zone-boundary point k = (0.5, 0.5, 0) (2 valleys), at Γ (one valley, 0.03 eV higher), at the zone-boundary point k = (0.5, 0.5, 0) (2 valleys, 0.14 eV higher) and at a point near k = (0.17, 0.17, 0) (4 valleys, 0.30 eV higher). Here k is in the reciprocal axes of the conventional cell. Valleys with a barrier of under 15 meV between them count as one.", "The highest power factor is sought among the dopings of 10¹⁷ to 10²¹ per cm³ that give the coefficient the carriers' own sign, and leave the Fermi level within 0.5 eV of the gap. At 900 K it is still rising at one of those limits."]}, "run_times": {"this_property": ["r²SCAN+SOC single point with band energies, 3 runs (18 atoms, 32 k-points): from 16 s (bands at 22 k-points) to 36 s (bands at 107 k-points) on 16 vCPUs (AMD EPYC), summing to 74 s.", "BoltzTraP2, band interpolation and Boltzmann transport (18 atoms, 17 bands, 161 irreducible k-points): 11 s on 4 vCPUs (AMD EPYC).", "BoltzTraP2, band interpolation and search for valleys (18 atoms, 17 bands, 161 irreducible k-points): 4 s on 4 vCPUs (AMD EPYC).", "Together these used 21 vCPU-minutes."]}}